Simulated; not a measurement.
{"material": "amorphous N₅₄Si₄₆ at 2.994 g/cm³", "nominal_atomic_percent": {"N": 54.0, "Si": 46.0}, "how_its_cells_were_made": "Learned potentials (NEPs) cooled 6 melts of about 100 atoms (starting temperature 4400 to 5200 K) at 35 to 490 K/ps, at the stated density. Of several coolings of each, the amorphous one of lowest energy was annealed by the learned potential PET-MAD. The amorphous ones were 5 from NEP89 and 1 from the NEP fitted to PBEsol. VASP, in r²SCAN+rVV10 without spin, then relaxed each glass's atoms at 0 K. Springs hindered gas molecules from forming while it was hot. The density is an input. So fast a quench leaves far more dangling bonds than a real film has, and the composition may really crystallise or unmix.", "cell": "Number 6 of 6. One cell's values scatter about the glass's.", "atoms_in_the_cell": {"N": 54, "Si": 46}, "structure": {"method": "A learned potential's quench, last relaxed in r²SCAN+rVV10 by our DFT code.", "cubic_cell_side_angstrom": 10.434, "positions_angstrom": {"N": [[5.46, 4.81, 7.02], [5.37, 5.54, 3.14], [2.66, 5.22, 6.28], [3.47, 3.48, 2.71], [7.76, 8.48, 9.99], [5.03, 0.72, 7.06], [7.17, 3.02, 8.2], [10.19, 6.52, 3.23], [6.67, 0.15, 3.37], [2.88, 6.6, 8.75], [7.38, 1.98, 5.55], [7.65, 5.61, 9.09], [4.7, 8.49, 3.7], [4.24, 2.89, 5.25], [6.24, 7.0, 5.24], [2.04, 9.35, 4.62], [9.07, 7.75, 7.47], [2.13, 10.21, 0.67], [3.74, 1.53, 9.58], [9.77, 2.77, 7.04], [6.16, 2.85, 3.21], [9.47, 3.84, 0.56], [6.22, 0.46, 9.58], [10.25, 8.64, 1.71], [10.22, 0.97, 1.1], [4.24, 8.47, 6.49], [8.92, 2.12, 3.13], [1.67, 8.59, 7.38], [0.36, 6.06, 7.8], [4.04, 5.45, 0.74], [9.71, 8.52, 4.86], [1.42, 1.49, 3.31], [7.34, 7.62, 2.87], [8.19, 4.8, 3.04], [0.57, 4.0, 2.84], [3.99, 9.24, 9.1], [1.16, 1.4, 8.87], [0.19, 8.24, 9.78], [8.1, 4.99, 6.41], [1.3, 5.6, 0.75], [6.41, 7.26, 7.63], [1.7, 2.71, 0.74], [10.15, 10.36, 6.75], [2.51, 5.93, 3.24], [4.04, 0.8, 3.62], [8.86, 6.43, 0.92], [2.68, 7.87, 0.79], [3.44, 2.96, 7.51], [8.96, 1.04, 9.15], [2.34, 0.89, 6.01], [6.72, 4.47, 0.91], [5.09, 9.56, 1.2], [7.22, 9.53, 6.17], [1.71, 4.09, 9.02]], "Si": [[2.5, 2.55, 8.82], [6.58, 4.39, 2.61], [1.92, 5.38, 7.89], [0.34, 7.76, 8.18], [6.3, 4.43, 8.53], [3.44, 8.3, 4.92], [7.34, 1.74, 3.83], [9.77, 9.31, 3.28], [0.8, 4.09, 0.08], [5.18, 4.3, 0.07], [8.95, 9.16, 6.3], [1.36, 9.9, 6.27], [6.74, 0.73, 6.58], [1.2, 8.75, 0.7], [8.19, 5.04, 0.18], [2.46, 0.55, 4.28], [4.53, 2.5, 3.63], [9.48, 6.02, 6.67], [7.37, 1.35, 8.59], [1.23, 1.13, 0.17], [6.75, 9.75, 0.39], [4.7, 0.36, 8.75], [2.32, 6.34, 4.96], [1.86, 2.91, 2.45], [9.37, 3.65, 2.43], [10.14, 1.39, 7.89], [0.04, 6.93, 4.85], [8.59, 6.43, 2.6], [8.72, 1.35, 0.39], [5.97, 8.3, 6.36], [5.06, 10.04, 2.92], [3.83, 5.17, 2.46], [4.67, 2.04, 0.57], [7.65, 7.32, 8.7], [9.26, 8.0, 0.39], [5.85, 7.16, 3.61], [8.21, 3.19, 6.72], [2.76, 6.34, 0.06], [3.6, 9.27, 0.37], [4.0, 4.13, 6.44], [6.59, 5.91, 6.44], [7.64, 9.39, 2.57], [10.26, 1.01, 2.84], [1.01, 5.64, 2.46], [3.78, 1.71, 6.42], [3.29, 8.16, 7.94]]}}, "density": {"method": "It's an input.", "g_per_cm3": 2.99}, "pressure": {"method": "The static pressure at that density, in r²SCAN+rVV10 by our DFT code.", "known_error": "It was within 1.5 GPa of VASP's in 19 films. It depends on the quench, and isn't a prediction of a deposited film's stress.", "gpa": 1.0}, "thermal_conductivity": {"method": "Calculated by the harmonic theory of Allen and Feldman, in r²SCAN+rVV10 without spin, by our plane-wave PAW DFT code. That relaxed the cell's atoms again at its volume, to 0.003 eV/Å, and found its force constants by perturbation theory, at 500 eV and the k-point (¼, ¼, ¼). They were interpolated to 4×4×4 wavevectors, with the long-ranged forces of the Born charges. A mode's diffusivity sums its couplings to the others by the heat flux, and we gave that sum's delta function a Gaussian's standard deviation of 1.8 meV, which is four spacings of the lower half of the modes. The modes have Bose–Einstein statistics, and the structure is frozen at every temperature. Anharmonicity, the long free paths of sound waves, any electrons' heat and a film's interfaces are left out.", "known_error": "It failed its check, and can read far too low. For 17 films of silicon nitride, silicon and carbon at room temperature, it gave a median 0.7 of the measured value, and 0.4 to 1.0 for eight in ten. It told them apart no better than one constant does. Hydrogenated silicon came out at a third of the measured value, and a bulk diamond-like carbon at under a tenth. Three carbon films read 0.8 to 1.5 at room temperature, and 0.4 to 0.9 at 100 K.", "cautions": ["Some of these results are doubtful; see the notes after them."], "at_300_k_w_per_m_k": 1.45, "along_x_y_and_z_at_300_k_w_per_m_k": [1.58, 1.46, 1.3], "by_temperature_w_per_m_k": {"100 K": 0.52, "150 K": 0.854, "200 K": 1.11, "250 K": 1.3, "300 K": 1.45, "400 K": 1.64, "500 K": 1.75, "600 K": 1.82}, "notes_on_the_results": {"cautions": ["In this cell, halving or doubling the Gaussian changes the value at 100 K by 18%."]}}, "dielectric_response": {"method": "Perturbation theory in r²SCAN+rVV10 by our DFT code, on a shifted 2×2×2 mesh, with the ions' part from the harmonic modes at Γ. One soft mode can dominate that part in a cell.", "known_error": "These weren't checked against measurements, and defect levels in a quenched cell's gap can inflate them. In 16 cells the electronic constant was a median 7% above that of a method in VASP, and the static one 11%.", "electronic_dielectric_constant": 4.71, "static_dielectric_constant": 9.0, "mean_born_charges_e": {"N": -2.58, "Si": 3.03}}, "run_times": ["r²SCAN+rVV10 relaxation, perturbation theory with a field and Allen–Feldman sums in our DFT code (100 atoms): 552 s on 16 vCPUs (AMD EPYC)."]}